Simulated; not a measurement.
{"formula": "BaSr5O6", "space_group": "C2/m", "property": "spin–orbit splittings at the band edges", "method": {"name": "r²SCAN with spin–orbit coupling", "program": "dft", "known_error": "In our tests on 11 semiconductors with no atom heavier than tellurium, r²SCAN's split-off energies were typically 5% under the measured ones (in Carrier and Wei, arXiv:cond-mat/0403409), while its gaps are usually too narrow, and its spin splittings have had only one test against measurement (Sakano et al., arXiv:1205.3005)."}, "notes": ["The bands, and so the gap, were made self-consistent with spin–orbit coupling, with no atom moved.", "The crystal has an inversion, which with time reversal keeps every level twofold, so no band's spins are split.", "Coordinates of k are in the reciprocal axes of the conventional cell.", "The remaining notes are on the crystal's structure and ground state.", "The gap in r²SCAN is typically 20 to 30% too narrow, by our tests."], "values": {"r²SCAN_gap_without_the_coupling_eV": 3.44, "r²SCAN_gap_with_the_coupling_eV": 3.42, "valence_top_at": "zone-boundary point k = (0.5, 0.5, −0.5)", "conduction_bottom_at": "zone-boundary point k = (0, 1, 0)", "valence_spin_splitting_meV": 0, "valence_spin_splitting_coefficient_α_eV_Å": 0, "conduction_spin_splitting_meV": 0, "conduction_spin_splitting_coefficient_α_eV_Å": 0}, "structure": {"cell": {"a": 6.405, "b": 11.094, "c": 6.397, "beta": 109.49}, "sites": [["Ba", "2a", 0, 0, 0], ["Sr", "2d", 0, 0.5, 0.5], ["Sr", "4g", 0, 0.3335, 0], ["Sr", "4h", 0, 0.1683, 0.5], ["O", "4i", 0.2596, 0, 0.7437], ["O", "8j", 0.2427, 0.3275, 0.7459]], "relaxed_in": "r²SCAN", "starting_structure": "a calculated one from the Alexandria database"}, "ground_state": {"method": "r²SCAN", "program": "dft", "energy_above_hull_meV_per_atom": 16, "magnetic_order": "none"}, "notes_on_the_results": {"notes": ["Without the coupling, the valence edge at the zone-boundary point k = (0.5, 0.5, −0.5) has three levels within 267 meV. With it, the second pair of levels there lies 131 meV lower than the first, and the third 315 meV lower. The closest fit to one threefold level has a split-off energy of 145 meV. That doesn't count as a value, since without the coupling another level lies only 120 meV beyond them, and may be among those pairs.", "Without the coupling, the conduction edge isn't a threefold level that lies clear of the other bands, so it gets no split-off energy."]}, "run_times": {"this_property": ["r²SCAN+SOC single point with band energies (12 atoms, 36 k-points, with a search for the band edges): 4.2 min on 16 vCPUs (AMD EPYC)."]}}